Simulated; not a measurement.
{"formula": "Rb4GaBr5", "space_group": "I4", "property": "orbital make-up of the electronic states", "method": {"name": "r²SCAN+rVV10, with Löwdin's projections of the states", "program": "our DFT code", "known_error": "In our tests on 61 crystals, our DFT code and VASP agreed within 0.05 eV on a centre and 1 point on a share nine times in ten, but another choice of orbitals often changes a share by 10 to 60% of itself, and typically moves a centre by 0.1 eV, or by 0.3 for an early metal's d and 0.7 for a metal's p."}, "notes": ["Our DFT code projects the states on free atoms' orbitals, made orthogonal by Löwdin's method, and our own script averages over energy, so counts and shares are approximate.", "A shell's centre is the mean energy of the middle 80% of its filled states, over all its element's atoms, and its marks are the means around their 10% and 90% points. Its count includes its share of the bonds, so a formally empty shell has one too.", "Energies are from the valence-band top, and states are counted down to −17 eV. A shell may have gaps between its marks, so its centre is a mean and needn't be a level. Weight in a distant band can pull a mark far out, and the centre too.", "The shares of the highest filled and the lowest empty state are means over any states that are degenerate with them. Those within 0.3 eV can differ, since a flatter band nearby can outweigh that state.", "The rest of the states lies in shells that aren't named, such as most elements' outer s, or in no orbital, as between the atoms. Most metals' empty p shells aren't projected on, so their neighbours' counts and shares take in part of that weight.", "These states are calculated without spin–orbit coupling, which would split Br 4p and Rb 4p.", "The remaining notes are on the crystal's structure and ground state.", "The gap of a halide in r²SCAN+rVV10 is typically 25 to 35% too narrow, by our tests."], "structure": {"cell": {"a": 10.597, "c": 6.799}, "sites": [["Rb", "8c", 0.0966, 0.2971, 0], ["Ga", "2a", 0, 0, 0.5104], ["Br", "2a", 0, 0, 0.1099], ["Br", "8c", 0.0952, 0.2894, 0.5003]], "relaxed_in": "r²SCAN+rVV10", "starting_structure": "a calculated one from the Alexandria database"}, "values": {"filled_shells": {"Rb 4p": {"electrons_per_atom": 6.0, "centre_eV": -9.86, "lower_mark_eV": -10.0, "upper_mark_eV": -9.8}, "Ga 4s": {"electrons_per_atom": 1.9, "centre_eV": -2.88, "lower_mark_eV": -4.4, "upper_mark_eV": -0.1}, "Ga 4p": {"electrons_per_atom": 1.0, "centre_eV": null, "lower_mark_eV": null, "upper_mark_eV": -0.9}, "Br 4p": {"electrons_per_atom": 5.7, "centre_eV": -1.63, "lower_mark_eV": -2.4, "upper_mark_eV": -1.2}}, "shares_within_0.3_eV_of_the_valence_band_top_percent": {"Br 4p": 56, "Ga 4s": 36, "Ga 4p": 5, "the rest": 3}, "shares_within_0.3_eV_of_the_conduction_band_bottom_percent": {"Ga 4p": 68, "Br 4p": 8, "Ga 4s": 1, "the rest": 22}, "shares_of_the_highest_filled_state_percent": {"Br 4p": 55, "Ga 4s": 39, "Ga 4p": 5, "the rest": 1}, "shares_of_the_lowest_empty_state_percent": {"Ga 4p": 71, "Br 4p": 7, "Ga 4s": 1, "the rest": 21}}, "ground_state": {"method": "r²SCAN+rVV10", "program": "our DFT code", "energy_above_hull_meV_per_atom": 63, "magnetic_order": "none"}, "notes_on_the_results": {"notes": ["Part of Ga 4p lies far down, among the s bands, which pull its lower mark down to −13.9 eV, and can pull its centre too, which comes out at −3.34 eV, so neither is given as a value.", "The highest energy at which Rb 4p holds most of the states is −9.75 eV, and the next band begins 5.30 eV above that."]}, "run_times": {"this_property": ["Our DFT code, r²SCAN+rVV10 single point with density of states (10 atoms, 5×5×5 k-mesh, 10×10×10 k-mesh for the density of states): 67 s on 16 vCPUs (Intel Xeon)."]}}